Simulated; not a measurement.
{"formula": "MnSiO3", "space_group": "P-1", "property": "magnetic ordering temperature, exchange couplings and magnons", "method": {"name": "r²SCAN+U (U = 1.7 eV on Mn) fit to collinear orders' energies, with a classical Monte Carlo", "program": "The DFT code and UppASD 6.0.2", "known_error": "On oxides and fluorides with a U it was mostly too low, and came within a quarter of the measured ordering temperature for 7 of 9 in our first test but only 1 of 11 in a second, where it gave 0.1 to 2 times the measured one, and it was far too high for a ferromagnetic iodide."}, "notes": ["These values belong to the calculated collinear order, which may well not be the real one, and another order would have others.", "The couplings are from the energies of collinear orders, with the relaxed crystal held. 22 runs were made, in cells of up to 100 atoms. The k-meshes have 12 to 18 points.", "The model leaves out anisotropy, which can hold a collinear order against a small gain.", "The Curie–Weiss temperature is much rougher than an ordering temperature, and can have the wrong sign where couplings compete.", "A coupling's neighbours are the number of such pairs that an atom of its first site has, on average.", "With the same couplings, quantum spins S would have mean-field and Curie–Weiss temperatures (S + 1)/S times as large as these classical ones.", "With a U the couplings and magnons may still be too strong. Classical spins order too low, which can hide that in the temperature.", "An element's sites are numbered as they come in the structure.", "The remaining notes are on the crystal's structure and ground state.", "In our tests on oxides of divalent Mn or Ni, the gap in r²SCAN with a U was mostly too narrow, by up to 1.8 eV.", "r²SCAN+U can choose the wrong magnetic order, or give one to a crystal that really has none."], "caution": "Some of these results are doubtful; see the notes after them.", "values": {"curie_temperature_K": null, "mean_field_temperature_K": null, "curie_weiss_temperature_K": -29, "model_keeps_the_order": false, "magnon_bandwidth_meV": null, "mean_spins_with_what_they_induce_μB": {"Mn1": 5.0, "Mn2": 5.0, "Mn3": 5.0, "Mn4": 5.0, "Mn5": 5.0}, "chief_couplings": [{"pair": "Mn1–Mn4", "distance_Å": 3.18, "neighbours": 1, "spins": "opposed", "J_meV": -4.23}, {"pair": "Mn1–Mn4", "distance_Å": 3.47, "neighbours": 1, "spins": "opposed", "J_meV": -3.4}, {"pair": "Mn1–Mn5", "distance_Å": 3.19, "neighbours": 1, "spins": "parallel", "J_meV": -3.4}, {"pair": "Mn1–Mn3", "distance_Å": 3.27, "neighbours": 1, "spins": "half opposed", "J_meV": -0.99}, {"pair": "Mn2–Mn5", "distance_Å": 3.28, "neighbours": 1, "spins": "half opposed", "J_meV": -0.36}, {"pair": "Mn2–Mn3", "distance_Å": 3.28, "neighbours": 1, "spins": "opposed", "J_meV": -0.58}, {"pair": "Mn2–Mn3", "distance_Å": 3.48, "neighbours": 1, "spins": "parallel", "J_meV": 1.68}, {"pair": "Mn4–Mn5", "distance_Å": 3.31, "neighbours": 1, "spins": "opposed", "J_meV": -6.68}, {"pair": "Mn3–Mn4", "distance_Å": 3.44, "neighbours": 1, "spins": "half opposed", "J_meV": -0.95}, {"pair": "Mn3–Mn4", "distance_Å": 4.46, "neighbours": 1, "spins": "half opposed", "J_meV": -0.97}, {"pair": "Mn1–Mn2", "distance_Å": 3.47, "neighbours": 1, "spins": "half opposed", "J_meV": 0.99}, {"pair": "Mn1–Mn1", "distance_Å": 3.47, "neighbours": 1, "spins": "parallel", "J_meV": -1.14}, {"pair": "Mn4–Mn4", "distance_Å": 3.8, "neighbours": 1, "spins": "parallel", "J_meV": 1.33}, {"pair": "Mn3–Mn5", "distance_Å": 4.83, "neighbours": 1, "spins": "half opposed", "J_meV": -0.79}, {"pair": "Mn3–Mn5", "distance_Å": 4.94, "neighbours": 1, "spins": "half opposed", "J_meV": 0.58}]}, "measured": ["Measured: Curie-Weiss temperature -45 K (triclinic)."], "structure": {"cell": {"a": 6.706, "b": 7.642, "c": 11.86, "alpha": 105.6, "beta": 92.3, "gamma": 94.4}, "sites": [["Mn", "2i", 0.0285, 0.1229, 0.1467], ["Mn", "2i", 0.1296, 0.316, 0.4455], ["Mn", "2i", 0.1851, 0.5089, 0.7292], ["Mn", "2i", 0.2004, 0.6986, 0.0278], ["Mn", "2i", 0.3464, 0.9657, 0.2925], ["Si", "2i", 0.1507, 0.076, 0.6538], ["Si", "2i", 0.2456, 0.2545, 0.9091], ["Si", "2i", 0.2989, 0.5486, 0.2662], ["Si", "2i", 0.3628, 0.7404, 0.5335], ["Si", "2i", 0.4967, 0.2237, 0.1226], ["O", "2i", 0.0426, 0.0441, 0.3187], ["O", "2i", 0.0587, 0.1544, 0.9587], ["O", "2i", 0.1063, 0.2515, 0.6107], ["O", "2i", 0.11, 0.4053, 0.2689], ["O", "2i", 0.1858, 0.4511, 0.9032], ["O", "2i", 0.1954, 0.5995, 0.5658], ["O", "2i", 0.2603, 0.6961, 0.1951], ["O", "2i", 0.2664, 0.7982, 0.8704], ["O", "2i", 0.2824, 0.9449, 0.5589], ["O", "2i", 0.2984, 0.1398, 0.7765], ["O", "2i", 0.339, 0.0696, 0.1435], ["O", "2i", 0.3897, 0.6762, 0.3932], ["O", "2i", 0.4196, 0.23, 0.3997], ["O", "2i", 0.4481, 0.2587, 0.9927], ["O", "2i", 0.484, 0.4265, 0.2161]], "relaxed_in": "r²SCAN+U (U = 1.7 eV on Mn)", "starting_structure": "a measured one from the Crystallography Open Database"}, "ground_state": {"method": "r²SCAN+U", "program": "dft", "energy_above_hull_meV_per_atom": 0, "magnetic_order": "ferrimagnetic", "kind_of_order_is_decided_in_this_method": false}, "notes_on_the_results": {"notes": ["They are fitted to E = −Σ J e·e over pairs of unit vectors, so a positive J favours parallel spins. There are 16 couplings, out to 4.9 Å, which take in those of longer bonds. Of the couplings, 1 is too small to tell from none, and taken as none. The fit misses the energies by 0.07 meV per spin, where those energies span 6.5 meV per spin. So large a misfit could hide weak couplings that matter, so the results are rough.", "All of one atom's couplings add up to: Mn1 +3.09, Mn2 +2.26, Mn3 +2.26, Mn4 +15.6, Mn5 +3.28 meV. In such a sum each counts as positive where it favours this order. In the model, parallel spins lie 6.5 meV per spin above this order, with the structure held.", "Cooled in UppASD, the model ends in a spiral or canted state, 0.71 meV per spin below this order. That gain is 21.1% of the cooled state's energy. In that state the Mn1–Mn5 pairs at 3.19 Å that are parallel in this order have a mean cosine of −0.59, and the Mn1–Mn4 pairs at 3.47 Å that are opposed in this order have a mean cosine of +0.02.", "In a classical Monte Carlo (UppASD) the cooled state orders at 5.4 K, against 36 K in mean field. Since that state isn't the collinear order that was calculated, neither of its temperatures is given as a value. Many other orders have almost the same energy, and the order in which the simulated sample began may only be frozen in, so the Monte Carlo's figure is an upper bound. In a ferrimagnet the Curie–Weiss temperature describes only the susceptibility far above the transition, and says little about the transition itself.", "The remaining notes are on the crystal's structure and ground state.", "The magnetic order is undecided, since the lowest states are too close to rank with confidence.", "The gap depends on the order: in r²SCAN+U and on the same k-points, another state, with opposed spins and no net moment, has a gap that is 0.08 eV wider."]}, "run_times": {"this_property": ["r²SCAN+U single point, 22 runs (spin-polarised): from 17 s (50 atoms, 18 k-points) to 50 s (100 atoms, 12 k-points) on 16 vCPUs (AMD EPYC), summing to 10 min.", "UppASD, classical Heisenberg Monte Carlo temperature scan with the model's ground state (10 spins and 28 couplings per cell, supercells of some thousands of spins): 58 s on 16 vCPUs (AMD EPYC).", "Together these used 3.0 vCPU-hours."]}}